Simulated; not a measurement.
{"formula": "BaUO4", "space_group": "Pbcm", "property": "lattice thermal conductivity", "of": {"temperature_K": 600}, "method": {"name": "the phonons' Boltzmann equation with three-phonon, four-phonon and isotope scattering, and wave-like tunnelling between branches, on forces from r²SCAN", "program": "The DFT code, phono3py 4.13 and FourPhonon 1.3, with our own scripts for the force constants", "known_error": "In our test of r²SCAN near 300 K on 7 crystals with such strongly damped phonons, it was typically a factor of 1.4 from the measured value, and mostly too low."}, "notes": ["The crystal is taken as perfectly ordered, and any mixing of its elements on one kind of site, as in a solid solution, would usually lower the conductivity, and greatly if their masses differ widely.", "The conductivity is a mean over directions, for the perfect lattice as it is at 0 K, whether or not that survives to this temperature.", "The force constants were fitted to the forces in 58 randomly displaced supercells, with Born charges found by perturbation theory with r²SCAN.", "The strongest bonds set the cubic forces' share, which says little of a loosely held atom.", "The carriers' medians are weighted by the heat that each mode carries, and that of the free path needn't be the product of the other two. These medians follow whichever modes still carry the heat, so more scattering can raise them.", "Branches are counted from the lowest at each wavevector.", "The phonons' mesh has 225 wavevectors, and a listed mode's share of the heat is that of all its equivalent wavevectors together. The modes nearest Γ also stand for the longer waves that the mesh misses, so their shares, and those of the lowest frequencies, depend on the mesh. The four-phonon rates are sampled at random, so the lifetime and share of a mode that is scattered mostly that way can be far off.", "Tunnelling between branches is in the conductivity, and is left out of the shares of the heat and of the medians.", "An element's sites are numbered in the order in which the structure lists them.", "Wavevectors q are in the reciprocal axes of the conventional cell.", "The vibrations are calculated without spin–orbit coupling, which can shift them with such heavy atoms.", "The remaining notes are on the crystal's structure and ground state.", "Where empty 5f levels set the gap, that in r²SCAN can be far narrower than a hybrid functional's, and we haven't tested it against measurement.", "With spin–orbit coupling a gap in r²SCAN is usually too narrow, so it needn't be nearer the real one than the gap without."], "caution": "Some of these results are doubtful; see the notes after them.", "structure": {"cell": {"a": 5.795, "b": 8.146, "c": 8.249}, "sites": [["Ba", "4d", 0.4798, 0.1963, 0.25], ["U", "4a", 0, 0, 0], ["O", "4c", 0.1497, 0.25, 0], ["O", "4d", 0.1205, 0.527, 0.25], ["O", "8e", 0.2944, 0.5756, 0.5697]], "relaxed_in": "r²SCAN", "starting_structure": "a calculated one from the Materials Project"}, "values": {"conductivity_W_per_m_K": 1.6, "conductivity_by_axis_W_per_m_K": {"a": 1.2, "b": 1.7, "c": 1.9}, "isotopically_pure_conductivity_W_per_m_K": 1.6, "conductivity_in_100_nm_grains_W_per_m_K": 1.4, "conductivity_by_axis_within_one_100_nm_grain_W_per_m_K": {"a": 1.1, "b": 1.5, "c": 1.7}, "frequency_below_which_heat_is_carried_in_100_nm_grains_cm-1": {"50%": 75, "90%": 503}, "percent_of_heat_by_the_lowest_three_branches_in_100_nm_grains": 43, "lattice_thermal_diffusivity_mm2_per_s": 0.65, "isochoric_heat_capacity_MJ_per_m3_K": 2.42, "heat_carriers": {"median_free_path_nm": 3.1, "median_speed_km_per_s": 2.2, "median_lifetime_ps": 2.1, "percent_of_heat_capacity_that_carries_half_the_heat": 2.5}, "frequency_below_which_heat_is_carried_cm-1": {"50%": 61, "90%": 491}, "percent_of_heat_by_frequency_cm-1": {"0 to 100": 63, "100 to 200": 11, "200 to 300": 6, "300 to 400": 6, "400 to 500": 5, "500 to 600": 3, "600 to 700": 2, "over 700": 5}, "percent_of_heat_by_branch": {"1": 13, "2": 20, "3": 16, "4": 3, "5": 2, "6": 1, "7 to 72": 45}, "modes_that_carry_the_most_heat": [{"branch": 3, "at": "q = (0, 1/5, 0)", "equivalent_wavevectors": 2, "frequency_cm-1": 40, "speed_km_per_s": 4.6, "lifetime_ps": 14, "percent_of_heat": 5.2}, {"branch": 2, "at": "q = (0, 1/5, 1/5)", "equivalent_wavevectors": 4, "frequency_cm-1": 35, "speed_km_per_s": 2.8, "lifetime_ps": 14, "percent_of_heat": 3.1}, {"branch": 2, "at": "q = (1/9, 1/5, 1/5)", "equivalent_wavevectors": 8, "frequency_cm-1": 37, "speed_km_per_s": 2.8, "lifetime_ps": 6.8, "percent_of_heat": 2.5}, {"branch": 2, "at": "q = (1/9, 1/5, 0)", "equivalent_wavevectors": 4, "frequency_cm-1": 26, "speed_km_per_s": 2.5, "lifetime_ps": 15, "percent_of_heat": 2.5}, {"branch": 3, "at": "q = (0, 0, 1/5)", "equivalent_wavevectors": 2, "frequency_cm-1": 42, "speed_km_per_s": 4.8, "lifetime_ps": 6.4, "percent_of_heat": 2.5}, {"branch": 3, "at": "q = (1/9, 0, 1/5)", "equivalent_wavevectors": 4, "frequency_cm-1": 49, "speed_km_per_s": 4.5, "lifetime_ps": 3.5, "percent_of_heat": 1.9}, {"branch": 2, "at": "q = (0, 1/5, 0)", "equivalent_wavevectors": 2, "frequency_cm-1": 19, "speed_km_per_s": 2.3, "lifetime_ps": 19, "percent_of_heat": 1.7}, {"branch": 3, "at": "q = (1/9, 0, 0)", "equivalent_wavevectors": 2, "frequency_cm-1": 27, "speed_km_per_s": 4.1, "lifetime_ps": 8.0, "percent_of_heat": 1.6}], "heat_capacity_weighted_anharmonic_linewidth_percent_of_frequency": 5.8, "cubic_forces_at_classical_thermal_displacements_percent_of_harmonic": 22, "four_phonon_percent_of_heat_carrying_phonons_scattering": 19, "tunnelling_percent_of_conductivity": 29}, "ground_state": {"method": "r²SCAN", "program": "dft", "energy_above_hull_meV_per_atom": 0, "magnetic_order": "none"}, "notes_on_the_results": {"notes": ["The conductivity would be 20% higher without four-phonon scattering, and unchanged in the relaxation-time approximation.", "Our own correction for the longest sound waves, which phono3py's mesh samples poorly, gives 9% of the conductivity.", "The grains' walls are taken to scatter every phonon. The conductivity in grains includes 0.46 W/(m K) of tunnelling, which was calculated again with the walls' scattering added to the modes' widths. The values by axis within one grain include tunnelling.", "Tunnelling isn't calculated again for the mean values without four-phonon scattering and with one isotope of each element, but is held at 0.46 W/(m K).", "By the fitted force constants, the lowest optical mode at Γ is 55 cm⁻¹, with 59% of its kinetic energy on O (36% on O2 and 20% on O1) and 41% on Ba; and the lowest mode of the waves that double the cell, at q = (0, 1/2, 0), is 43 cm⁻¹, moving the atoms mostly along a, with 47% of its kinetic energy on U, 38% on Ba and 16% on O. A mode can be low because its atoms are heavy, so these shares needn't show which atom is held most loosely.", "At 600 K its phonons are strongly damped. Heat then also shifts their frequencies, which is left out, and can change the value by a third or more.", "A separate calculation of its harmonic spectrum, by frozen waves, found no imaginary mode at its own wavevectors."]}, "run_times": {"this_property": ["Drawing of randomly displaced supercells: 2 s on 4 vCPUs (Intel Xeon).", "r²SCAN single point, 62 runs: from 10 s (72 atoms, 4 k-points) to 54 s (120 atoms, 6 k-points) on 16 vCPUs (AMD EPYC), summing to 24 min.", "r²SCAN DFPT permittivity and Born charges with their ground state (24 atoms, 48 k-points, 192-point k-mesh for the field's response in a reduced basis): 4.3 min on 16 vCPUs (AMD EPYC).", "phono3py and FourPhonon, phonon Boltzmann transport with three-phonon scattering and randomly sampled four-phonon processes, after a fit of force constants to given forces (24 atoms, 225 three-phonon q-points): 4.8 min on 16 vCPUs (AMD EPYC).", "Together these used 8.7 vCPU-hours."]}}